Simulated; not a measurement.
{"formula": "LaAlGeO5", "space_group": "C2/c", "property": "electric field gradients and quadrupole couplings", "method": {"name": "r²SCAN", "program": "dft", "known_error": "In our tests on 74 crystals, 83 quadrupole couplings of various elements lay typically 10% from the measured ones, and within 25% four times in five, though small ones can be far off."}, "notes": ["The gradients are for atoms at rest. Vzz is the tensor's principal value of largest size. A coupling is the size of eQVzz/h, for the isotope's tabulated quadrupole moment Q (Stone, IAEA, INDC(NDS)-0833, 2021). A site's number counts its element's sites in the structure's order.", "The remaining notes are on the crystal's structure and ground state.", "The gap in r²SCAN is typically 20 to 30% too narrow, by our tests."], "values": {"sites": {"La": {"Vzz_1e21_V_per_m2": 23.9, "asymmetry": 0.18, "isotope": "139La", "quadrupole_coupling_size_MHz": 119, "highest_NQR_line_MHz": 25.4}, "Al": {"Vzz_1e21_V_per_m2": -4.76, "asymmetry": 0.46, "Vzz_axis": "towards a neighbouring O", "isotope": "27Al", "quadrupole_coupling_size_MHz": 16.9, "highest_NQR_line_MHz": 4.88}, "Ge": {"Vzz_1e21_V_per_m2": 3.04, "asymmetry": 0.04, "isotope": "73Ge", "quadrupole_coupling_size_MHz": 14.4, "highest_NQR_line_MHz": 2.4}, "O1": {"Vzz_1e21_V_per_m2": 4.14, "asymmetry": 0.35, "isotope": "17O", "quadrupole_coupling_size_MHz": 2.56, "highest_NQR_line_MHz": 0.751}, "O2": {"Vzz_1e21_V_per_m2": 8.29, "asymmetry": 0.17, "isotope": "17O", "quadrupole_coupling_size_MHz": 5.13, "highest_NQR_line_MHz": 1.53}, "O3": {"Vzz_1e21_V_per_m2": 9.05, "asymmetry": 0.16, "isotope": "17O", "quadrupole_coupling_size_MHz": 5.61, "highest_NQR_line_MHz": 1.67}}}, "structure": {"cell": {"a": 6.677, "b": 8.913, "c": 6.894, "beta": 110.81}, "sites": [["La", "4e", 0, 0.3269, 0.25], ["Al", "4a", 0, 0, 0], ["Ge", "4e", 0, 0.6869, 0.25], ["O", "4e", 0, 0.0649, 0.25], ["O", "8f", 0.1052, 0.1992, 0.602], ["O", "8f", 0.1866, 0.4305, 0.9308]], "relaxed_in": "r²SCAN", "starting_structure": "a calculated one from the Alexandria database"}, "ground_state": {"method": "r²SCAN", "program": "dft", "energy_above_hull_meV_per_atom": 28, "magnetic_order": "none"}, "notes_on_the_results": {"notes": ["By Löwdin's projections, Al's p orbital along the axis of Vzz holds 0.45 electrons, and the two across it 0.42 each on average. These counts move charge from anions to cations, so they compare only between sites with like neighbours, and to about 0.03 electron. In our tests an imbalance of under 0.2 electron followed the gradient poorly."]}, "run_times": {"this_property": ["r²SCAN single point with electric field gradients (16 atoms, 245 k-points): 7 s on 16 vCPUs (AMD EPYC).", "r²SCAN single point (16 atoms, 245 k-points): 9 s on 16 vCPUs (AMD EPYC).", "Together these used 4.3 vCPU-minutes."]}}